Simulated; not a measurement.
{"formula": "CaZrGeO5", "space_group": "P-1", "property": "point defect", "of": {"defect": "Tm on Ca's site"}, "method": {"name": "r²SCAN supercell at one k-point, searched from several starting structures in PBEsol, corrected for its size, and set against HSE06's band edges, with the 4f electrons of Tm held in the core, as many as Tm³⁺ has", "program": "VASP 6.6.1, with our DFT code for the band edges and the permittivity, and pydefect 0.10.1 for the correction", "known_error": "This sort of defect wasn't checked systematically, but donors' levels deeper than 0.1 eV were 0.4 eV from measured ones on average, and anion vacancies' 0.6 eV; any level at which the 4f shell of Tm gains or loses an electron is missing, and so is any charge that needs one; formation energies were 0.5 eV off for Schottky and Frenkel pairs, nearly all in halides, and a like calculation of neutral oxygen vacancies was 0.8 eV off."}, "notes": ["Charges from +1 to −1 were calculated, in a supercell of 80 atoms whose images lie 10.5 Å apart. There, at one mean-value k-point, away from Γ, VASP relaxed eleven defect structures with PBEsol, and then, with r²SCAN, the best at each charge that the defect held. A relaxation stops, often at its first step in the second functional, once it is predicted to gain under 4 meV more in the first or 8 meV in the second, and that gain is counted. One that runs out of steps may have up to 50 meV left. The size correction (after Kumagai and Oba) uses a static permittivity of 13 to 20 by axis.", "The 4f electrons of Tm are held in the core, so any band edge, level or trapping that they would bring is left out.", "This Tm has its usual valence at a charge of +1, so at −1 the last electrons may be trapped on the host's atoms beside it. Only the nearest neighbours are listed, so longer bonds may be left out. HSE06 often makes so wide a gap too narrow, by a few tenths of an eV or, in the widest, by over 2 eV, so levels may lie further from one edge or both than is given, and one just inside the true gap may be missed. The edges' error also passes into the formation energies of charged states, and of those with a shallow or localised carrier.", "The remaining notes are on the crystal's structure and ground state.", "The gap in r²SCAN is typically 20 to 30% too narrow, by our tests."], "caution": "Some of these results are doubtful; see the notes after them.", "structure": {"cell": {"a": 5.579, "b": 5.79, "c": 7.469, "alpha": 104.42, "beta": 101.78, "gamma": 107.29}, "sites": [["Ca", "2i", 0.3462, 0.6811, 0.2052], ["Zr", "1a", 0, 0, 0], ["Zr", "1b", 0, 0, 0.5], ["Ge", "2i", 0.3148, 0.6747, 0.7508], ["O", "2i", 0.0734, 0.6627, 0.8728], ["O", "2i", 0.1028, 0.9303, 0.2509], ["O", "2i", 0.2829, 0.3748, 0.6045], ["O", "2i", 0.3112, 0.891, 0.6251], ["O", "2i", 0.3975, 0.2459, 0.0567]], "relaxed_in": "r²SCAN", "starting_structure": "a calculated one from the Materials Project"}, "values": {"host_band_gap_eV": 5.67, "stable_charges": [1, -1], "further_charges_may_be_stable": true, "transition_levels": [{"charges": "+1/-1", "above_valence_band_eV": 4.74, "below_conduction_band_eV": 0.93}], "formation_energy_with_fermi_level_at_valence_band_top_eV": {"+1": -2.61, "-1": 6.87}, "formation_energy_with_fermi_level_in_mid_gap_eV": 0.22, "growth_for_these_energies": {"favours_the_defect": "most", "chemical_potentials_from_elements_at_0_K_eV": {"Tm": -6.36, "Ca": -4.28}, "in_equilibrium_with": ["the phases into which the crystal would decompose, in its place", "elemental Ge", "solid CaGeO₃ from the Materials Project", "solid CaGe₂O₅ from the Materials Project", "solid Ca₃Tm₂Ge₃O₁₂ from the Materials Project"]}}, "ground_state": {"method": "r²SCAN", "program": "our DFT code", "energy_above_hull_meV_per_atom": 10, "magnetic_order": "none"}, "notes_on_the_results": {"notes": ["Aligned by the mean electrostatic potential, HSE06's valence-band top lies 0.77 eV below r²SCAN's, and its conduction-band bottom 0.36 eV above r²SCAN's, whose gap is 4.54 eV with the supercell's settings. Unless it is said below, a deep level stays put while those edges move, so its depth changes by that edge's shift.", "The level (+1/−1) takes more than one electron at once, but there the charge 0 lies 0.07 eV higher with its electron self-trapped (and its self-interaction taken out), so near that a negative U isn't shown.", "At a charge of +1, it has 7 O at 2.18 to 2.48 Å, where Ca had 7 O at 2.27 to 2.69 Å. At a charge of −1, it has 7 O at 2.04 to 2.49 Å, where Ca had 7 O at 2.27 to 2.69 Å, and one O atom has moved 0.9 Å off its site.", "These energies put the crystal 10 meV per atom above its competing phases of other formulas, which is within the functional's error, so it is taken as level with them, which narrows the chemical potentials' range or fixes them.", "The following capture's numbers are only for information, and aren't settled, since one of its two states is never stable. At a charge of 0 the defect can capture a hole from the valence-band top, which frees 4.81 eV. The atoms then move, by 4.0 amu^½ Å in mass-weighted distance, and give 2.09 eV to phonons, so the emission peaks at 2.72 eV. Of that relaxation, 0.34 eV is the correction for the cell's size, mostly for the ions' polarisation beyond it. The motion and its forces are only those within the cell. By the forces that set off that motion, the phonons' mean energy is 60 meV, and so the Huang–Rhys factor is 35. That makes the band 0.83 eV wide at half its height in the cold, and 0.92 eV at 300 K. The two states' parabolas cross 0.88 eV up, which is the classical barrier to capture without light. Any error in HSE06's gap passes into these energies. This capture is at the level (+1/0), 4.81 eV above the valence-band top and 0.86 eV below the conduction-band bottom. That isn't among the levels above, since the state at a charge of 0 misses being stable by 0.07 eV where it comes nearest. In that state the electron traps itself. 35% of its orbital is on one Ge, with 47% in all on three O nearby. The Ge's 4 bonds to O, of 1.75 to 1.80 Å, lengthen by between 0.09 and 0.15 Å. The Ge moves 0.31 Å relative to those neighbours.", "With the Fermi level at the valence-band top, the formation energy is 2.20 eV at a charge of 0. By these runs that charge is never stable.", "O₂ is taken as no richer than at 1000 K and 1 bar, and all else is at 0 K. With the Fermi level less than 2.61 eV above the valence-band top its energy is below zero, so it would form until it had pushed the Fermi level back."]}, "run_times": {"this_property": ["Our DFT code, r²SCAN single point (16 atoms, 48 k-points): 13 s on 4 vCPUs (AMD EPYC).", "Our DFT code, HSE06 single point with band energies (16 atoms, 36 k-points, bands at 2 k-points): 76 s on 16 vCPUs (AMD EPYC).", "Our DFT code, r²SCAN single point with band energies (16 atoms, 120 k-points, bands at 4 k-points): 9 s on 16 vCPUs (AMD EPYC).", "Our DFT code, r²SCAN DFPT Γ-point phonons, permittivity and Born charges with their ground state (16 atoms, 48 k-points, further k-points of its own for the field's response): 41 s on 16 vCPUs (AMD EPYC).", "pydefect, finite-size charge corrections, 17 runs: 2 to 4 s each on 4 vCPUs (AMD EPYC), summing to 50 s.", "Its runs, timed or not, include those on the perfect crystal, and any on an element, but not those behind its hull of competing phases."]}}